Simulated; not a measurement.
{"formula": "C13H10FNO", "space_group": "P2_1", "property": "orbital make-up of the electronic states", "method": {"name": "r²SCAN+rVV10, with Löwdin's projections of the states", "program": "our DFT code", "known_error": "In our tests on 61 crystals, our DFT code and VASP agreed within 0.05 eV on a centre and 1 point on a share nine times in ten, but another choice of orbitals often changes a share by 10 to 60% of itself, and typically moves a centre by 0.1 eV, or by 0.3 for an early metal's d and 0.7 for a metal's p."}, "notes": ["Our DFT code projects the states on free atoms' orbitals, made orthogonal by Löwdin's method, and our own script averages over energy, so counts and shares are approximate.", "A shell's centre is the mean energy of the middle 80% of its filled states, over all its element's atoms, and its marks are the means around their 10% and 90% points. Its count includes its share of the bonds, so a formally empty shell has one too.", "Energies are from the valence-band top, and states are counted down to −12 eV. A shell may have gaps between its marks, so its centre is a mean and needn't be a level. Weight in a distant band can pull a mark far out, and the centre too.", "The shares of the highest filled and the lowest empty state are means over any states that are degenerate with them. Those within 0.3 eV can differ, since a flatter band nearby can outweigh that state.", "The rest of the states lies in shells that aren't named, such as most elements' outer s, or in no orbital, as between the atoms.", "The remaining notes are on the crystal's structure and ground state.", "In a crystal of molecules, the gap in r²SCAN+rVV10 was typically 35 to 45% narrower than by G₀W₀ in our tests."], "caution": "Some of these results are doubtful; see the notes after them.", "structure": {"cell": {"a": 5.447, "b": 6.122, "c": 14.561, "beta": 98.57}, "sites": [["C", "2a", -0.01, 0, 0.1751], ["C", "2a", 0.0332, 0.6927, 0.8756], ["C", "2a", 0.1424, 0.2474, 0.0677], ["C", "2a", 0.1825, 0.169, 0.4348], ["C", "2a", 0.1921, 0.8613, 0.1714], ["C", "2a", 0.1996, 0.3471, 0.3778], ["C", "2a", 0.3396, 0.1062, 0.0626], ["C", "2a", 0.3551, 0.0016, 0.4359], ["C", "2a", 0.3672, 0.9144, 0.1142], ["C", "2a", 0.3811, 0.3671, 0.3204], ["C", "2a", 0.4123, 0.5525, 0.2562], ["C", "2a", 0.4454, 0.6979, 0.6753], ["C", "2a", 0.457, 0.5169, 0.619], ["H", "2a", 0.0469, 0.6322, 0.2509], ["H", "2a", 0.0374, 0.1647, 0.4781], ["H", "2a", 0.1476, 0.4532, 0.782], ["H", "2a", 0.124, 0.3981, 0.0281], ["H", "2a", 0.1877, 0.8015, 0.8704], ["H", "2a", 0.3442, 0.8609, 0.4804], ["H", "2a", 0.3006, 0.7148, 0.7182], ["H", "2a", 0.3216, 0.387, 0.6186], ["H", "2a", 0.4771, 0.1451, 0.0185], ["H", "2a", 0.5236, 0.8082, 0.1114], ["O", "2a", 0.3841, 0.0867, 0.7681], ["N", "2a", 0.2065, 0.6735, 0.2272], ["F", "2a", 0.0328, 0.51, 0.3814]], "relaxed_in": "r²SCAN+rVV10", "starting_structure": "a measured one from the Crystallography Open Database"}, "values": {"filled_shells": {"C 2p": {"electrons_per_atom": 2.8, "centre_eV": -5.1, "lower_mark_eV": -9.9, "upper_mark_eV": -1.2}, "H 1s": {"electrons_per_atom": 0.7, "centre_eV": -6.2, "lower_mark_eV": -10.2, "upper_mark_eV": -3.4}, "O 2p": {"electrons_per_atom": 4.7, "centre_eV": -3.34, "lower_mark_eV": -6.8, "upper_mark_eV": -1.0}, "N 2p": {"electrons_per_atom": 3.7, "centre_eV": -6.27, "lower_mark_eV": -10.9, "upper_mark_eV": -1.1}, "F 2p": {"electrons_per_atom": 5.3, "centre_eV": -6.69, "lower_mark_eV": -10.0, "upper_mark_eV": -3.8}}, "shares_within_0.3_eV_of_the_valence_band_top_percent": {"C 2p": 71, "N 2p": 20, "O 2p": 7, "the rest": 1}, "shares_within_0.3_eV_of_the_conduction_band_bottom_percent": {"C 2p": 81, "O 2p": 10, "N 2p": 4, "F 2p": 1, "the rest": 4}, "shares_of_the_highest_filled_state_percent": {"C 2p": 72, "N 2p": 22, "O 2p": 6, "the rest": 1}, "shares_of_the_lowest_empty_state_percent": {"C 2p": 83, "O 2p": 8, "N 2p": 4, "the rest": 5}}, "ground_state": {"method": "r²SCAN+rVV10", "program": "our DFT code", "energy_above_hull_meV_per_atom": 225, "magnetic_order": "none"}, "notes_on_the_results": {"notes": ["What a shell has below the lowest energy that is counted, as in the 2s bands of N, O and F, is left out, so its count can be short. That limit may run through a band here, so the marks and centres of H 1s and N 2p may depend on it.", "The remaining notes are on the crystal's structure and ground state.", "Its volume ends 8% smaller and its cell's c ends 6% shorter than in the measured structure from which it began. The calculation leaves out thermal and zero-point expansion."]}, "run_times": {"this_property": ["Our DFT code, r²SCAN+rVV10 single point with density of states (52 atoms, 60 k-points, 396-point k-mesh for the density of states): 2.7 min on 16 vCPUs (Intel Xeon)."]}}